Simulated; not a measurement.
{"formula": "Hf2TiRh", "space_group": "P4/mmm", "property": "orbital make-up of the electronic states", "method": {"name": "r²SCAN, with Löwdin's projections of the states", "program": "our DFT code", "known_error": "In our tests on 61 crystals, our DFT code and VASP agreed within 0.05 eV on a centre and 1 point on a share nine times in ten, but another choice of orbitals often changes a share by 10 to 60% of itself, and typically moves a centre by 0.1 eV, or by 0.3 for an early metal's d and 0.7 for a metal's p."}, "notes": ["Our DFT code projects the states on free atoms' orbitals, made orthogonal by Löwdin's method, and our own script averages over energy, so counts and shares are approximate.", "A shell's centre is the mean energy of the middle 80% of its filled states, over all its element's atoms, and its marks are the means around their 10% and 90% points. Its count includes its share of the bonds, so a formally empty shell has one too.", "Energies are from the Fermi level, and states are counted down to −12 eV, or −17 for Hf 5d and Ti 3d. A shell may have gaps between its marks, so its centre is a mean and needn't be a level. Weight in a distant band can pull a mark far out, and the centre too.", "Densities of states are of both spins, and are converged to about 5%, except beside narrow peaks and in dips. Those at the Fermi level are averaged over about 0.1 eV, so beside a steep edge they take in its tail.", "The rest of the states lies in shells that aren't named, such as most elements' outer s, or in no orbital, as between the atoms. Most metals' empty p shells aren't projected on, so their neighbours' counts and shares take in part of that weight.", "These states are calculated without spin–orbit coupling, which would split Hf 5d.", "The remaining notes are on the crystal's structure and ground state.", "r²SCAN can give a metal moments that are too large, or that the real one lacks, and can choose the wrong order."], "values": {"filled_shells": {"Hf 5d": {"electrons_per_atom": 3.0, "centre_eV": -2.13, "lower_mark_eV": -4.1, "upper_mark_eV": -0.5}, "Ti 3d": {"electrons_per_atom": 3.0, "centre_eV": -1.2, "lower_mark_eV": -3.2, "upper_mark_eV": -0.3}, "Rh 4d": {"electrons_per_atom": 8.2, "centre_eV": -3.1, "lower_mark_eV": -4.1, "upper_mark_eV": -1.8}}, "states_at_the_fermi_level_per_eV_per_atom": 0.47, "mean_states_per_eV_per_atom_in_ranges_from_the_fermi_level": {"−1.5 to 0 eV": 0.98, "−0.3 to 0 eV": 0.61, "0 to 0.3 eV": 0.44, "0 to 1.5 eV": 0.99}, "shares_at_the_fermi_level_percent": {"Hf 5d": 43, "Ti 3d": 19, "Rh 4d": 17, "the rest": 21}, "states_at_the_fermi_level_per_eV_per_atom_of_its_element": {"Hf 5d": 0.41, "Ti 3d": 0.36, "Rh 4d": 0.31}}, "structure": {"cell": {"a": 4.683, "c": 3.337}, "sites": [["Hf", "2e", 0, 0.5, 0.5], ["Ti", "1a", 0, 0, 0], ["Rh", "1c", 0.5, 0.5, 0]], "relaxed_in": "r²SCAN", "starting_structure": "a calculated one from the Alexandria database"}, "ground_state": {"method": "r²SCAN", "program": "our DFT code", "energy_above_hull_meV_per_atom": 45, "magnetic_order": "antiferromagnetic"}, "notes_on_the_results": {"notes": ["Within 1.5 eV of the Fermi level the density of states, per eV and atom and averaged over about 0.1 eV, is highest (1.56) at +1.30 eV. Within 1.5 eV of the Fermi level it is lowest (0.38) at +0.10 eV."]}, "run_times": {"this_property": ["Our DFT code, r²SCAN single point with density of states (8 atoms, 384 k-points, 1,960-point k-mesh for the density of states, spin-polarised): 56 s on 16 vCPUs (Intel Xeon)."]}}